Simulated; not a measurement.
{"formula": "Zr2InC", "space_group": "P6_3/mmc", "property": "the elastic constants, and the bulk, shear and Young's moduli, in a hybrid", "method": {"name": "small strains in a hybrid, starting from the crystal as relaxed in r²SCAN0", "program": "dft", "run_in": "r²SCAN0", "as_run": ["The DFT code strained the relaxed crystal in r²SCAN0. Its stresses are corrected for a coarse k-mesh by runs of r²SCAN. r²SCAN has next to no gap there, so a second coarse mesh checks that correction. With unscreened exchange a metal's shear constants may be further off."], "in_general": "The crystal is strained slightly along each independent direction, in the hybrid that relaxed it and its own magnetic order. Each cell's atoms are relaxed on a coarse k-mesh, and r²SCAN's change of stress on a fine one corrects for that, except in a magnetic or correlated insulator, or where a strain nearly closes r²SCAN's gap. The moduli are Hill's means at 0 K. The DFT code relaxes the crystal and each strained cell's atoms, and gives the stresses. Our own scripts combine them and fit the constants.", "caveats": ["Those differ slightly, which adds to the error of any difference between the runs, and can by itself fail a check."]}, "notes": ["The DFT code strained the relaxed crystal in r²SCAN0. Its stresses are corrected for a coarse k-mesh by runs of r²SCAN. r²SCAN has next to no gap there, so a second coarse mesh checks that correction. With unscreened exchange a metal's shear constants may be further off."], "structure": {"cell": {"a": 3.351, "c": 14.977}, "sites": [["Zr", "4f", "1/3", "2/3", 0.5822], ["In", "2c", "1/3", "2/3", 0.25], ["C", "2a", 0, 0, 0]], "relaxed_in": "r²SCAN0", "starting_structure": "a calculated one from the Materials Project"}, "values": {"bulk_modulus_in_GPa": 135, "shear_modulus_in_GPa": 95, "Young's_modulus_in_GPa": 231}, "notes_on_the_results": {"notes": ["Elastic constants in GPa (atoms relaxed under strains of about 2%, x along a and y in the plane of a and b): C₁₁ = 281, C₁₂ = 73.5, C₁₃ = 64.0, C₃₃ = 252, C₄₄ = 84.5.", "A polycrystal, by Hill's mean: bulk modulus 135 GPa, shear modulus 94.9 GPa, Young's modulus 231 GPa, Poisson's ratio 0.22.", "With 162 k-points on the coarse mesh in place of 128, the bulk and shear moduli are 134 and 99.6 GPa, and single strains' stiffnesses move by up to 11%.", "Held at r²SCAN0's lattice and not its own, and with its atoms relaxed, r²SCAN gives a bulk modulus of 133 GPa and a shear modulus of 91.1 GPa."], "on_the_method": {"caveats": ["With 162 k-points on the coarse mesh in place of 128, the bulk and shear moduli are 134 and 99.6 GPa, and single strains' stiffnesses move by up to 11%."]}}, "run_times": {"this_calculation": ["r²SCAN relaxation in a fixed cell for the elastic constants, 5 runs (8 atoms, 2,000 k-points): from 12 s (3 steps) to 2.2 min (4 steps) on 16 vCPUs, summing to 3.8 min.", "r²SCAN0 relaxation in a fixed cell for the elastic constants, 4 runs (8 atoms, 128 k-points): from 91 s (3 steps) to 2.8 min (4 steps) on 16 vCPUs (AMD EPYC), summing to 8.2 min.", "r²SCAN single point for the elastic constants, 8 runs (8 atoms): from 4 s (128 k-points) to 22 s (162 k-points) on 4 vCPUs, summing to 2.0 min.", "r²SCAN single point for the elastic constants, 2 runs (8 atoms, 2,000 k-points): 30 to 31 s each on 4 vCPUs (Intel Xeon).", "r²SCAN single point for the elastic constants, 2 runs (8 atoms, 2,000 k-points): 13 to 23 s each on 16 vCPUs (AMD EPYC).", "r²SCAN0 single point for the elastic constants, 4 runs (8 atoms, 162 k-points): 25 to 55 s each on 16 vCPUs (AMD EPYC), summing to 2.6 min.", "Together these used 4.2 vCPU-hours."]}}